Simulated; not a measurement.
{"formula": "NiZn3", "space_group": "P6_3/mmc", "property": "orbital make-up of the electronic states", "method": {"name": "r²SCAN, with Löwdin's projections of the states", "program": "our DFT code", "known_error": "In our tests on 61 crystals, our DFT code and VASP agreed within 0.05 eV on a centre and 1 point on a share nine times in ten, but another choice of orbitals often changes a share by 10 to 60% of itself, and typically moves a centre by 0.1 eV, or by 0.3 for an early metal's d and 0.7 for a metal's p."}, "notes": ["Our DFT code projects the states on free atoms' orbitals, made orthogonal by Löwdin's method, and our own script averages over energy, so counts and shares are approximate.", "A shell's centre is the mean energy of the middle 80% of its filled states, over all its element's atoms, and its marks are the means around their 10% and 90% points. Its count includes its share of the bonds, so a formally empty shell has one too.", "In our tests against measurement (in arXiv:1505.05245 and arXiv:2007.11150), r²SCAN put the d states of Zn and Cd 1.6 to 3.2 eV too high.", "Energies are from the Fermi level, and states are counted down to −12 eV, or −17 for Zn 3d. A shell may have gaps between its marks, so its centre is a mean and needn't be a level. Weight in a distant band can pull a mark far out, and the centre too.", "Densities of states are of both spins, and are converged to about 5%, except beside narrow peaks and in dips. Those at the Fermi level are averaged over about 0.1 eV, so beside a steep edge they take in its tail."], "caution": "Some of these results are doubtful; see the notes after them.", "structure": {"cell": {"a": 5.243, "c": 4.224}, "sites": [["Ni", "2c", "1/3", "2/3", 0.25], ["Zn", "6h", 0.8295, 0.659, 0.25]], "relaxed_in": "r²SCAN", "starting_structure": "a calculated one from the Open Quantum Materials Database"}, "values": {"filled_shells": {"Ni 3d": {"electrons_per_atom": 9.1, "centre_eV": -1.81, "lower_mark_eV": -3.1, "upper_mark_eV": -0.9}, "Zn 3d": {"electrons_per_atom": 10.0, "centre_eV": -7.82, "lower_mark_eV": -8.5, "upper_mark_eV": -7.2}}, "states_at_the_fermi_level_per_eV_per_atom": 0.37, "mean_states_per_eV_per_atom_in_ranges_from_the_fermi_level": {"−1.5 to 0 eV": 0.66, "−0.3 to 0 eV": 0.39, "0 to 0.3 eV": 0.35, "0 to 1.5 eV": 0.26}, "shares_at_the_fermi_level_percent": {"Ni 3d": 38, "Zn 3d": 2, "the rest": 60}, "states_at_the_fermi_level_per_eV_per_atom_of_its_element": {"Ni 3d": 0.56, "Zn 3d": 0.009}}, "ground_state": {"method": "r²SCAN", "program": "our DFT code", "energy_above_hull_meV_per_atom": 34, "magnetic_order": "none"}, "notes_on_the_results": {"notes": ["Within 1.5 eV of the Fermi level the density of states, per eV and atom and averaged over about 0.1 eV, is highest (1.76) at the lower end of that range. Within 1.5 eV of the Fermi level it is lowest (0.20) at +1.40 eV.", "The rest of the states lies in shells that aren't named, such as most elements' outer s, or in no orbital, as between the atoms. At the Fermi level it is so large that the named shells are a poor description. Most metals' empty p shells aren't projected on, so their neighbours' counts and shares take in part of that weight."]}, "run_times": {"this_property": ["Our DFT code, r²SCAN single point with density of states (8 atoms, 576 k-points, 3,600-point k-mesh for the density of states): 33 s on 4 vCPUs (AMD EPYC)."]}}